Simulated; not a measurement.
{"step": "RuCl2(CO)2* → RuCl2(CO)* + CO*", "face": "CsCl-type RuSi(110)", "about": "Part of a network of reactions for the thermal atomic layer deposition of RuSi on itself. The slab was cut from the crystal at rev-vdW-DF2's lattice (a = 2.931 Å), and is 6.3 Å thick, with its lowest 50% of atoms held and Ru and Si outermost. In rev-vdW-DF2 it had the lowest surface energy of 8 endings of 5 low-index faces that aren't polar, each in its smallest cell, at chemical potentials midway between those of the film's equilibria with its two neighbouring solids. In rev-vdW-DF2's tests of this slab with Cl, CO and an adatom, a finer k-mesh than the energies' moved an energy of adsorption by up to 0.03 eV (1.5%), a wider cell (where the site was the same) by 0.02 eV (1.1%), and more held layers by 0.04 eV (2.2%), where the percentages are of those energies' mean size. The film is taken to be this form of the crystal, though it may grow in another, or be amorphous.", "method": "Plane-wave PAW DFT in our DFT code. rev-vdW-DF2 made the structures and vibrations, from starts that learned potentials proposed, and r²SCAN+rVV10, optB88-vdW and RPBE are single points on those structures. optB88-vdW is close kin to rev-vdW-DF2, so their agreement shows little, and RPBE has no dispersion, so it binds large fragments too weakly. A star marks what is adsorbed. Each fragment is alone in its cell on a clean face, where a film that grows is crowded and rough. Energies are electronic, with no zero-point energy unless they say so. The slab is Ru32Si32, with its lowest 32 atoms held, in a cell of 0.97 nm² by 22.5 Å, with a dipole correction. Its k-mesh is 2×2 shifted for structures and 3×3 for energies, which are extrapolated from a Gaussian smearing of 0.2 eV. Each energy had a search for lower electronic states. rev-vdW-DF2's also tested for a magnet, and the other methods have spin only where it found one. Wavenumbers are with the slab held still, so by the reduced mass the stretch of a bond to one of its atoms is too low, by up to about half where that atom is much the lighter. Reactants and products are each at their lowest found, and apart, from runs that aren't among those timed here. Atoms count as bonded within 1.22 times the sum of their covalent radii plus 0.1 Å, and hollows of different stacking aren't told apart.", "search": "The learned potential PET-MAD began 18 scans and 40 guesses with the bonds half made, and refined the lowest, which it also tried at 24 other places. Another learned potential climbed from 32 copies of the lowest tops. DFT tried 4 of the lowest paths, and a lower one may exist. Moves between sites and conformers are taken to be faster than the step. One calculator jumped between all these structures, which is the likely cause of any warning on its trajectory's energy.", "known_errors": ["Against 15 barriers of small molecules on Ru, Rh, Ir and NiAl, derived from measurements (three are those of functionals that match molecular beams, one of them RPBE), the mean absolute error was 0.41 eV (46% of the mean size) in rev-vdW-DF2, 0.50 (55%) in r²SCAN+rVV10, 0.35 (39%) in optB88-vdW and 0.16 (18%) in RPBE. On average rev-vdW-DF2 put the 7 from the gas 0.56 eV (77%) too low, the 5 splittings on the surface 0.29 eV (31%) too low and the 3 recombinations 0.28 eV (22%) too high. In rev-vdW-DF2, 29 differences between them of over 0.2 eV (0.87 on average) were 58% off, and 86% had the right sign. So rev-vdW-DF2 missed our pass mark (0.2 eV and 25%, with differences under 50% off and 85% right in sign). RPBE met it. Trends between faces are barely tested. No measured case had a halogen, a precursor or a large ligand, or was on Mo or a silicide.", "In all 26 whole reactions that were checked against tabulated enthalpies (of metal halides, carbonyls and RuO₄), all four methods put the way from the gaseous precursor to the film too far uphill, by a mean 1.6 to 1.9 eV a molecule (47% to 57% of the mean size). Their spread doesn't show this error, and how it's shared among the steps is unknown.", "A random 162 steps were searched again on PET-MAD alone, about three times as hard and from another seed. In rev-vdW-DF2 its top was over 0.1 eV lower (about 14% of a typical barrier) in 24, and that much higher in 11. Only 10 of the lower ones were converged saddles that lead to the products, and those were at most 0.5 eV lower.", "As a test of the program alone, VASP made r²SCAN+rVV10 single points on the same structures for 1099 steps of smaller fragments without spin. Its barriers differed from our DFT code's by a mean 0.004 eV (0.6% of their mean size), and by at most 0.03."], "outcome": "The top is a saddle that was converged on DFT's forces, with a negative curvature along its mode. DFT relaxations from its two sides gave the structures before and after it. Those could stop at 0.05 eV/Å, so either may be a shelf and no true minimum.", "top_above_the_reactants_eV": {"rev-vdW-DF2": 0.74, "r²SCAN+rVV10": 0.79, "optB88-vdW": 0.72, "RPBE": 0.64, "range": "0.15 eV, 21% of their mean size (0.07 eV without RPBE)"}, "reaction_energy_eV": {"rev-vdW-DF2": 0.02, "r²SCAN+rVV10": -0.06, "optB88-vdW": 0.02, "RPBE": -0.31, "range": "0.33 eV, 322% of their mean size (0.08 eV without RPBE)", "signs": "too near zero to tell"}, "rates": {"about": "By transition-state theory, at kT/h over the highest in free energy of the top and the two sides, with no tunnelling, diffusion or count of equivalent paths. Where two fragments meet, a constant is per site, and is to be multiplied by both coverages. The adsorbate's atoms vibrate harmonically on a rigid slab, with imaginary modes and those under 50 cm⁻¹ raised to that, which understates the entropy of what is loosely bound.", "°C": [200, 300, 400], "forward": {"rev-vdW-DF2_zero_point_change_to_the_top_eV": -0.02, "rev-vdW-DF2_prefactor_over_the_top_at_300_°C_per_s": "9.1e+12", "log10_rate_constant_per_s": {"rev-vdW-DF2": [5.3, 6.6, 7.6], "r²SCAN+rVV10": [4.7, 6.2, 7.2], "optB88-vdW": [5.5, 6.8, 7.7], "RPBE": [6.2, 7.4, 8.3], "range": [1.5, 1.2, 1.1], "range_without_RPBE": [0.8, 0.6, 0.5]}}, "backward": {"rev-vdW-DF2_zero_point_change_to_the_top_eV": -0.03, "rev-vdW-DF2_prefactor_over_the_top_at_300_°C_per_s": "1.3e+12", "log10_rate_constant_per_s": {"rev-vdW-DF2": [4.8, 6.1, 7.0], "r²SCAN+rVV10": [3.4, 5.0, 6.1], "optB88-vdW": [5.0, 6.3, 7.2], "RPBE": [2.3, 4.0, 5.3], "range": [2.7, 2.3, 1.9], "range_without_RPBE": [1.6, 1.3, 1.1]}}}, "in_rev-vdW-DF2": {"apart": {"RuCl2(CO)2*": "Ru to 2 Ru and 1 Si; C to 1 Ru (×2); Cl to 1 Ru (×2)", "RuCl2(CO)*": "Ru to 2 Ru and 2 Si; Cl to 1 Ru (×2)", "CO*": "C to 1 Ru"}, "along_the_path": {"before": {"eV_against_the_top_on_the_structures_mesh": -0.75, "parting_Ru1–C4_Å": 1.99, "bonded": "Ru to 2 Ru and 1 Si; C to 1 Ru (×2); Cl to 1 Ru (×2)"}, "top": {"eV_against_the_top_on_the_structures_mesh": 0.0, "parting_Ru1–C4_Å": 2.99, "bonded": "Ru to 2 Ru and 2 Si; C to 1 Ru (×2); Cl to 1 Ru (×2)"}, "after": {"eV_against_the_top_on_the_structures_mesh": -0.58, "parting_Ru1–C4_Å": 3.77, "bonded": "Ru to 2 Ru and 2 Si; C to 1 Ru; Cl to 1 Ru; Cl to 2 Ru and 1 Si"}}, "at_the_top": {"bonds_to_the_slab_Å": {"Ru1–Si(s)": [2.19, 2.88], "Ru1–Ru(s)": [2.79, 3.06], "C2–Ru(s)": [2.11], "C4–Ru(s)": [1.91], "Cl6–Ru(s)": [2.65], "Cl7–Ru(s)": [2.56]}, "own_bonds_Å": {"Ru1–C2": 1.99, "C2–O3": 1.18, "C4–O5": 1.16, "Ru1–Cl6": 2.37, "Ru1–Cl7": 2.45}, "bader_charge_e": -1.35, "bader_charges_e": {"Ru1": 0.09, "C2": 0.74, "O3": -1.07, "C4": 0.88, "O5": -1.09, "Cl6": -0.45, "Cl7": -0.45}, "work_function_eV": {"clean": 5.14, "with_it": 5.83}, "d_band_centre_of_the_bonded_atoms_when_clean_eV": -1.33, "largest_move_of_a_slab_atom_Å": 0.32, "wavenumbers_cm-1": "40i 59 62 69 90 97 125 154 169 190 219 236 288 355 375 407 418 434 445 1809 1972", "structure_Å": "Ru1 0.00 0.00 1.75; C2 -0.92 1.73 2.07; O3 -1.20 2.37 3.03; C4 -2.90 -0.68 2.02; O5 -3.14 -0.73 3.15; Cl6 2.25 0.02 2.49; Cl7 0.14 -2.37 2.34; Si(s) -0.21 -0.71 -0.31; Si(s) 1.46 1.75 0.00; Ru(s) -1.12 1.83 -0.02; Ru(s) 2.37 -0.64 -0.08; Ru(s) -2.73 -0.67 0.12; Ru(s) 0.66 -3.06 -0.07"}}, "notes": ["Past the top further bonds part, to give RuCl(CO)* + CO* + Cl*, so the path doesn't end at the equation's products, and any backward rate follows only from detailed balance."], "run_times": ["a search for a fragment's poses with the learned potential PET-MAD (71 atoms): 518 s on 16 vCPUs (AMD EPYC).", "a search for a step's saddles with the learned potential PET-MAD (71 atoms): 750 s on 16 vCPUs (AMD EPYC).", "rev-vdW-DF2 search for a saddle and its ends in our DFT code, with the learned potential PET-MAD choosing the steps, 2 runs (71 atoms): 498 to 1,380 s each on 16 vCPUs (AMD EPYC).", "rev-vdW-DF2 relaxation of a slab in our DFT code (64 atoms): 22 s on 16 vCPUs (AMD EPYC).", "rev-vdW-DF2 single point on a slab in our DFT code, with a search for lower electronic states, 3 runs (64 to 71 atoms): 13 to 206 s each on 16 vCPUs (AMD EPYC).", "r²SCAN+rVV10 single point on a slab in our DFT code, with a search for lower electronic states, 2 runs (64 to 71 atoms): 57 to 122 s each on 16 vCPUs (AMD EPYC).", "optB88-vdW single point on a slab in our DFT code, with a search for lower electronic states, 2 runs (64 to 71 atoms): 25 to 47 s each on 16 vCPUs (AMD EPYC).", "RPBE single point on a slab in our DFT code, with a search for lower electronic states, 2 runs (64 to 71 atoms): 15 to 33 s each on 16 vCPUs (AMD EPYC).", "searches for saddles and their ends with a learned potential, and not DFT (71 atoms): 42 s on one shared H100.", "rev-vdW-DF2 force constants of an adsorbate by finite differences in our DFT code, 2 runs (71 atoms): 246 to 294 s each on 16 vCPUs (AMD EPYC)."]}